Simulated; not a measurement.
{"formula": "Zn4InSe5", "space_group": "R3m", "property": "Bader charges", "method": {"name": "r²SCAN+rVV10, with Bader's analysis of the density", "program": "our DFT code", "known_error": "In our tests on over 100 crystals, our DFT code's and VASP's mean charges of an element differed by 0.01 e in the median, and by about 0.3 e at most, in perchlorates, where our DFT code's match a calculation with all the electrons."}, "notes": ["A Bader charge is not an oxidation state: in a salt it's usually smaller, and in an alloy it also counts how the atoms share the space.", "Our own script averages the atoms' charges, and gives any maximum of the density on a bond between two like atoms of a non-metal or metalloid to those atoms.", "Electrons between the atoms, as in an electride, count as an atom's unless the density has a maximum there."], "caution": "The crystal's structure or ground state is in some doubt; see the notes after the results.", "values": {"mean_charges_e": {"Zn": 0.82, "In": 0.82, "Se": -0.82}, "mean_basin_volumes_Å3": {"Zn": 14.7, "In": 26.5, "Se": 31.4}}, "structure": {"cell": {"a": 4.016, "c": 52.073}, "sites": [["Zn", "3a", 0, 0, 0], ["Zn", "3a", 0, 0, 0.1866], ["Zn", "3a", 0, 0, 0.3955], ["Zn", "3a", 0, 0, 0.7911], ["In", "3a", 0, 0, 0.5918], ["Se", "3a", 0, 0, 0.1395], ["Se", "3a", 0, 0, 0.3482], ["Se", "3a", 0, 0, 0.5354], ["Se", "3a", 0, 0, 0.7439], ["Se", "3a", 0, 0, 0.9526]], "relaxed_in": "r²SCAN+rVV10", "starting_structure": "a calculated one from the Alexandria database"}, "ground_state": {"method": "r²SCAN+rVV10", "program": "our DFT code", "energy_above_hull_meV_per_atom": 109, "magnetic_order": "antiferromagnetic", "kind_of_order_is_decided_in_this_method": false}, "notes_on_the_results": {"notes": ["The remaining notes are on the crystal's structure and ground state.", "The magnetic order is undecided, since the lowest states are too close to rank with confidence. DFT often gives a metal weak moments that the real one lacks, so this one's may not be real."]}, "run_times": {"this_property": ["Our DFT code, r²SCAN+rVV10 single point with Bader charges (20 atoms, 256 k-points, spin-polarised): 2.0 min on 16 vCPUs (AMD EPYC)."]}}